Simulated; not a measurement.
{"formula": "BaTi5O11", "space_group": "P2_1/c", "property": "orbital make-up of the electronic states", "method": {"name": "r²SCAN, with Löwdin's projections of the states", "program": "our DFT code", "known_error": "In our tests on 61 crystals, our DFT code and VASP agreed within 0.05 eV on a centre and 1 point on a share nine times in ten, but another choice of orbitals often changes a share by 10 to 60% of itself, and typically moves a centre by 0.1 eV, or by 0.3 for an early metal's d and 0.7 for a metal's p."}, "notes": ["Our DFT code projects the states on free atoms' orbitals, made orthogonal by Löwdin's method, and our own script averages over energy, so counts and shares are approximate.", "A shell's centre is the mean energy of the middle 80% of its filled states, over all its element's atoms, and its marks are the means around their 10% and 90% points. Its count includes its share of the bonds, so a formally empty shell has one too.", "What a shell has below the lowest energy that is counted, as in the 2s bands of N, O and F, is left out, so its count can be short.", "Energies are from the valence-band top, and states are counted down to −12 eV, or −17 for Ba 5p. A shell may have gaps between its marks, so its centre is a mean and needn't be a level. Weight in a distant band can pull a mark far out, and the centre too.", "The shares of the highest filled and the lowest empty state are means over any states that are degenerate with them. Those within 0.3 eV can differ, since a flatter band nearby can outweigh that state.", "The rest of the states lies in shells that aren't named, such as most elements' outer s, or in no orbital, as between the atoms. Most metals' empty p shells aren't projected on, so their neighbours' counts and shares take in part of that weight.", "The empty d shell of Ba is projected on for the shares, and not for the counts.", "The d shell of Ba is wide enough to take in part of the neighbours' states, so its weight in the filled states can be too high.", "These states are calculated without spin–orbit coupling, which would split Ba 5p.", "The remaining notes are on the crystal's structure and ground state.", "In a wide-gap oxide of Ti, V, Nb, Ta, Mo or W, the gap in r²SCAN is typically 0 to 15% below the measured edge of absorption, by our tests."], "values": {"filled_shells": {"Ba 5p": {"electrons_per_atom": 5.9, "centre_eV": -10.03, "lower_mark_eV": -10.1, "upper_mark_eV": -9.1}, "Ti 3d": {"electrons_per_atom": 1.9, "centre_eV": -3.01, "lower_mark_eV": -4.2, "upper_mark_eV": -1.2}, "O 2p": {"electrons_per_atom": 4.9, "centre_eV": -2.15, "lower_mark_eV": -4.0, "upper_mark_eV": -0.5}}, "shares_within_0.3_eV_of_the_valence_band_top_percent": {"O 2p": 95, "Ti 3d": 4, "the rest": 2}, "shares_within_0.3_eV_of_the_conduction_band_bottom_percent": {"Ti 3d": 88, "O 2p": 9, "Ba 5d": 1, "the rest": 2}, "shares_of_the_highest_filled_state_percent": {"O 2p": 96, "Ti 3d": 3, "the rest": 1}, "shares_of_the_lowest_empty_state_percent": {"Ti 3d": 85, "O 2p": 12, "Ba 5d": 2, "the rest": 2}}, "structure": {"cell": {"a": 7.545, "b": 14.091, "c": 9.939, "beta": 130.28}, "sites": [["Ba", "4e", 0.0344, 0.0823, 0.2346], ["Ti", "4e", 0.0239, 0.661, 0.6559], ["Ti", "4e", 0.2395, 0.1758, 0.6894], ["Ti", "4e", 0.295, 0.6611, 0.0512], ["Ti", "4e", 0.4764, 0.5095, 0.7314], ["Ti", "4e", 0.4906, 0.1743, 0.07], ["O", "4e", 0.0195, 0.6037, 0.84], ["O", "4e", 0.0123, 0.7477, 0.0063], ["O", "4e", 0.2114, 0.5716, 0.6713], ["O", "4e", 0.2346, 0.2394, 0.8709], ["O", "4e", 0.2474, 0.0871, 0.0254], ["O", "4e", 0.2666, 0.7412, 0.8749], ["O", "4e", 0.2809, 0.0833, 0.5835], ["O", "4e", 0.2991, 0.5909, 0.2281], ["O", "4e", 0.4799, 0.2412, 0.2428], ["O", "4e", 0.4988, 0.0979, 0.9119], ["O", "4e", 0.5063, 0.5745, 0.1065]], "relaxed_in": "r²SCAN", "starting_structure": "a measured one from the Crystallography Open Database"}, "ground_state": {"method": "r²SCAN", "program": "our DFT code", "energy_above_hull_meV_per_atom": 1, "magnetic_order": "none"}, "notes_on_the_results": {"notes": ["The highest energy at which Ba 5p holds most of the states is −9.96 eV, and the next band begins 5.35 eV above that."]}, "run_times": {"this_property": ["Our DFT code, r²SCAN single point with density of states, 2 runs (68 atoms, 48 k-points, 256-point k-mesh for the density of states): 7.1 to 11 min each on 16 vCPUs (AMD EPYC).", "Of these, the runs added for the analysis of the shells (methods run: r²SCAN) used 1.9 vCPU-hours.", "Of these, the runs added for the analysis of the band edges (methods run: r²SCAN) used 2.8 vCPU-hours.", "A calculation may also rest on runs that weren't added for it."]}}